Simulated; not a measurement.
{"formula": "CaRuIrP2", "space_group": "I-4m2", "property": "optical response and colour of a metal", "method": {"name": "r²SCAN", "program": "dft", "known_error": "In our tests on 21 metals, its reflectance near 633 nm missed the measured one by 4 percentage points in the median, but by 19 to 28 in copper, TiN and AuAl₂, and in an earlier test by 38 in VN."}, "notes": ["The spectrum is that of independent particles, without local fields or spin–orbit coupling. The free electrons' damping isn't calculated, but taken as 0.1 eV. The transitions between bands are smeared by 0.1 eV, and their lifetimes, which would smooth peaks and dips, are left out.", "A reflectance is a flat surface's at normal incidence, and the colour is that of its mirror reflection in daylight. They and ε are means over polarisations. The film is free-standing and has that mean ε, and the sunlight is AM1.5G. The sphere is far smaller than the wavelength, and a value for a range is a mean over photon energy.", "The lowest plasmon is taken as the first energy at which ε₁ rises through zero with an ε₂ under 2, or under 5 if that zero is sharp. The strongest peak of energy loss can lie far higher."], "structure": {"cell": {"a": 4.021, "c": 9.838}, "sites": [["Ca", "2a", 0, 0, 0], ["Ru", "2c", 0, 0.5, 0.25], ["Ir", "2d", 0, 0.5, 0.75], ["P", "4e", 0, 0, 0.3744]], "relaxed_in": "r²SCAN", "starting_structure": "a calculated one from the Alexandria database"}, "values": {"unscreened_plasma_energy_of_free_electrons_eV": 3.9, "least_unscreened_plasma_energy_over_polarisations_eV": 3.6, "polarisation_of_plasmon_and_onset": "along c", "lowest_plasmon_eV": 2.74, "interband_onset_eV": null, "width_of_clear_window_above_plasmon_eV": 0.0, "reflectance_percent": {"450 nm": 42, "550 nm": 48, "633 nm": 52, "650 nm": 53}, "permittivity_at_633_nm": {"ε1": 5.8, "ε2": 18}, "interband_ε2": {"0.5 eV": 18, "0.75 eV": 23, "1 eV": 29, "1.25 eV": 19, "1.5 eV": 13, "2 eV": 18, "3 eV": 12, "5 eV": 9.8}, "colour_CIELAB": {"L*": 75, "a*": -1, "b*": 6, "C*": 6}, "sunlight_absorbed_by_an_opaque_piece_percent": 50, "daylight_through_a_10_nm_film_percent": 28, "width_of_hyperbolic_range_eV": 0.0, "absorption_of_a_small_sphere_in_water_um2_per_um3": {"400 to 700 nm": 17, "700 to 1350 nm": 5.1}, "mean_interband_ε2_from_800_to_2500_nm": 21}, "ground_state": {"method": "r²SCAN", "program": "dft", "energy_above_hull_meV_per_atom": 53, "magnetic_order": "none"}, "notes_on_the_results": {"notes": ["The free electrons' plasma energy is 3.90 eV (3.6 across c and 4.4 along c). The plasmon is given for light polarised along c, where the crystal conducts best. That polarisation's ε₁ first rises through zero at 0.67 eV, but with an ε₂ of 37 that is too damped to count as a plasmon. The lowest zero that is sharp, or has little loss, is the plasmon at 2.74 eV. By axis, the lowest plasmons are: none under 8 eV (a zero at 0.74 eV is too damped) across c and 2.74 eV (a zero at 0.67 eV is too damped) along c.", "Up to 8 eV, the mean ε₂ of the transitions between bands has local peaks of 28 at 1.0 eV, 19 at 1.9 eV and 11 at 4.8 eV. For light polarised along c, the ε₂ of the transitions between bands is already over 1 at 0.3 eV, the lowest energy that is looked at, so no onset is given. It is over 1 at the plasmon, so no clear window, in which it would stay under 1, opens there.", "At 633 nm, by axis, ε is 11 + 22i across c and −4.6 + 11i along c. Depending on the polarisation, it reflects 51% across c and 54% along c, a contrast of 4 points by the unrounded values.", "Between 0.5 and 5 eV, a small sphere of it in water absorbs with its most prominent peak at 3.97 eV, where its cross-section for each volume is 34 μm² per μm³ and ε is −0.10 + 8.5i for the polarisation that absorbs most. By 5 eV that cross-section has risen further, to 42. The sphere's plasmon needs ε₁ near −3.5 and a small ε₂.", "From 0.99 eV to 2.74 eV, ε₁ is negative for one polarisation and positive for another, and that is the widest of several such stretches. But to count as hyperbolic it has to be larger in size than ε₂ in both, and no such range is 0.05 eV wide. Within that stretch it comes nearest at 1.64 eV, where ε is 17 + 11i across c and −11 + 16i along c."]}, "run_times": {"this_property": ["r²SCAN single point with independent-particle optics (5 atoms, 864 k-points, 67 bands, k·p interpolation between the k-points): 70 s on 4 vCPUs (Intel Xeon)."]}}